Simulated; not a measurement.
{"formula": "K2Mn(SO4)F3", "space_group": "P2_1/c", "property": "relaxed structure and formation energy", "method": {"name": "r²SCAN+U (U = 1.7 eV on Mn)", "program": "dft", "known_error": "On oxides and halides with a U in our tests, it missed measured formation enthalpies by 0.03 eV per atom and volumes by 1% on average. Its competing phases and elements may have used any of our builds. Put on one zero, their energies agreed within 0.13 meV per atom in nine of ten, but about one magnetic run in fifty ended in another state."}, "notes": ["A learned potential took the relaxation's first steps, and DFT finished it. No distortion of lower symmetry was looked for, except any that an order of spins or orbitals brings, so the crystal may be unstable against one.", "The hull is built from a list of measured and predicted phases of these elements, in the same method. Most of those were relaxed by a learned potential and then loosely by DFT, which in a few left the potential's cell as it was.", "The energies of the metals with a U, and of O₂, F₂ and Cl₂, each have a shift that is fitted to measured formation enthalpies.", "In our tests on fluorides of Cr and Co, the method favoured the metal's higher valence by about 0.2 eV per metal atom, which bears on the energy above the hull.", "A label such as K1 counts that element's sites, in the structure's order.", "The formation energy is relative to bcc K, Mn's fitted energy, orthorhombic S₈, O₂'s fitted energy and F₂'s fitted energy.", "In our tests on oxides, the gap in r²SCAN with a U missed measured ones by 0.5 eV on average, and was about as often too wide as too narrow.", "r²SCAN+U can choose the wrong magnetic order, or give one to a crystal that really has none."], "caution": "Some of these results are doubtful; see the notes after them.", "structure": {"cell": {"a": 7.238, "b": 10.766, "c": 8.488, "beta": 92.47}, "sites": [["K", "4e", 0.1892, 0.1913, 0.3285], ["K", "4e", 0.3053, 0.6914, 0.8264], ["Mn", "2a", 0, 0, 0], ["Mn", "2b", 0.5, 0, 0], ["S", "4e", 0.2505, 0.0009, 0.6871], ["O", "4e", 0.1099, 0.063, 0.7836], ["O", "4e", 0.1673, 0.6, 0.0939], ["O", "4e", 0.3423, 0.0942, 0.5935], ["O", "4e", 0.3926, 0.5605, 0.3004], ["F", "4e", 0.0276, 0.6629, 0.4462], ["F", "4e", 0.2388, 0.4984, 0.6109], ["F", "4e", 0.4769, 0.1629, 0.938]], "relaxed_in": "r²SCAN+U (U = 1.7 eV on Mn)", "before_relaxation": {"source": "a calculated one from the Materials Project", "space_group": "P2_1/c", "cell": {"a": 7.402, "b": 11.023, "c": 8.617, "beta": 92.42}, "sites": [["K", "4e", 0.1837, 0.193, 0.3351], ["K", "4e", 0.3123, 0.6926, 0.8327], ["Mn", "2a", 0, 0, 0], ["Mn", "2b", 0.5, 0, 0], ["S", "4e", 0.2523, 0.0004, 0.6887], ["O", "4e", 0.1141, 0.0612, 0.7848], ["O", "4e", 0.1715, 0.5996, 0.0969], ["O", "4e", 0.3412, 0.092, 0.5945], ["O", "4e", 0.394, 0.5599, 0.3004], ["F", "4e", 0.0231, 0.663, 0.4463], ["F", "4e", 0.2372, 0.5005, 0.6103], ["F", "4e", 0.4772, 0.1631, 0.9388]]}}, "values": {"formation_energy_eV_per_atom": -2.417, "energy_above_hull_meV_per_atom": 0, "band_gap_eV": 1.91, "gap_is_direct": false, "least_direct_gap_eV": 1.97, "density_g_per_cm3": 2.88, "volume_Å3_per_atom": 15.02, "magnetic_order": "ferrimagnetic", "kind_of_order_is_decided_in_this_method": true, "net_moment_μB_per_formula_unit": 0.0, "dimensions_of_bonding": 3, "is_polar": false, "nearest_neighbours_Å": {"S–O": 1.46, "Mn–F": 1.82, "K–O": 2.68}, "neighbours": {"K1": "6 O (3 at 2.68 to 2.86 and 3 at 3.28 to 3.59 Å) and 4 F at 2.74 to 2.97 Å [1 more O at 3.87 Å]", "K2": "5 O at 2.70 to 3.40 Å and 4 F at 2.78 to 2.94 Å [1 more O at 3.67 Å]", "Mn1": "4 F (2 at 1.82 and 2 at 1.93 Å) and 2 O at 2.14 Å [MnF₄O₂ octahedron, angles 87 to 93°]", "Mn2": "4 F (2 at 1.84 and 2 at 2.15 Å) and 2 O at 1.95 Å [MnF₄O₂ octahedron, uneven bonds, angles 87 to 93°]", "S": "4 O (2 at 1.46, 1 at 1.49 and 1 at 1.53 Å)", "O1 and O4": "1 S at 1.49 to 1.53 Å, 1 Mn at 1.95 to 2.14 Å (S–O–Mn 128 to 129°) and 2 K (1 at 2.73 to 2.76 and 1 at 3.40 to 3.55 Å)", "O2": "1 S at 1.46 Å and 3 K (1 at 2.70, 1 at 2.86 and 1 at 3.13 Å)", "O3": "1 S at 1.46 Å and 3 K (1 at 2.68, 1 at 2.81 and 1 at 3.28 Å)", "F1 and F3": "1 Mn at 1.82 to 1.84 Å and 3 K at 2.74 to 2.97 Å", "F2": "2 Mn at 1.93 and 2.15 Å (125° apart) and 2 K at 2.79 and 2.80 Å"}, "shortest_distances_of_other_pairs_Å": {"K–S": 3.55, "Mn–Mn": 3.62, "K–Mn": 3.68, "K–K": 3.97}, "lowest_mixture_of_other_formulas": [{"formula": "KMnF4", "space_group": "P2_1/c", "share_of_atoms": 0.409, "formation_energy_eV_per_atom": -2.971, "structure_is_from": "the Materials Project"}, {"formula": "K2SO4", "space_group": "Pnma", "share_of_atoms": 0.318, "formation_energy_eV_per_atom": -2.132, "structure_is_from": "the Materials Project"}, {"formula": "KMn(SO4)2", "space_group": "P-1", "share_of_atoms": 0.273, "formation_energy_eV_per_atom": -1.843, "structure_is_from": "OQMD"}], "energy_above_that_mixture_meV_per_atom": -21}, "measured": ["Measured at an unlisted temperature, in space group Pbcn: a = 10.770 Å, b = 8.450 Å and c = 7.260 Å (Journal of the Chemical Society A: Inorganic, Physical, Theoretical, page 3074, 1971; COD 1527329). The relaxed volume is the same. The relaxed crystal is less symmetric than the measured one: its cell's shape differs by strains of up to 2.2%, and its atoms are displaced by up to 0.11 Å.", "Measured on K2MnF3SO4 (Pbcn): density 2.87 g/cm³ (single crystal, X-ray density).", "Measured on K2MnSO4F3 (Pbcn): volume 15.02 Å³/atom (diffraction)."], "notes_on_the_results": {"notes": ["Through its 2 O and 4 F, each Mn shares corners with 2 Mn (Mn–F–Mn 125°) and 2 S. Through its 4 O, S shares corners with 2 Mn. That count leaves out K.", "Another structure of this formula, a measured one (COD 1527329) in space group Pbcn, is level with the crystal, and has nearly the same volume.", "Its opposed Mn moments are equal, as in an antiferromagnet, and it counts as ferrimagnetic only because no symmetry relates their sites.", "Occupations of the d shells' natural orbitals, out of 1 for each spin, with U = 1.7 eV on Mn: Mn1, majority 1.00 × 2, 0.99 × 2, 0.35 and minority 0.22, 0.14, 0.08, 0.07, 0.05; Mn2, majority 1.00 × 2, 0.99, 0.98, 0.39 and minority 0.23, 0.12, 0.08, 0.07, 0.05.", "The electrons with a U may settle in several states, and this is the lowest that a search found in this cell.", "The band gap is indirect, from the zone-boundary point k = (0.5, 0, 0) to Γ. Both edges of the gap belong to the spin of the positive moments. The least direct gap within one spin lies at the zone-boundary point k = (0.5, 0, 0). Here k is in the reciprocal axes of the conventional cell."]}, "run_times": {"relaxation_and_ground_state": ["The learned potential PET-OMat, first guess at the structure, which DFT may not use (44 atoms): 12 s on 4 vCPUs (AMD EPYC).", "r²SCAN+U single point, 22 runs (spin-polarised): from 11 s (44 atoms, 16 k-points, light settings) to 64 s (44 atoms, 60 k-points) on 16 vCPUs (AMD EPYC), summing to 10 min.", "r²SCAN+U search for the lowest filling of the orbitals, 2 runs (44 atoms, 4 k-points, spin-polarised, light settings): 43 to 90 s each on 4 vCPUs (AMD EPYC).", "r²SCAN+U relaxation (44 atoms, 16 k-points, spin-polarised, 8 steps): 52 s on 16 vCPUs (AMD EPYC).", "r²SCAN+U single point with band energies, 2 runs (44 atoms, 60 k-points, spin-polarised): 54 s (bands at 20 k-points) and 84 s (bands at 70 k-points) on 16 vCPUs (AMD EPYC).", "Together these used 3.8 vCPU-hours."]}}